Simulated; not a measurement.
{"formula": "Al2O3", "space_group": "R3m", "property": "Bader charges", "method": {"name": "r²SCAN, with Bader's analysis of the density", "program": "our DFT code", "known_error": "In our tests on over 100 crystals, our DFT code's and VASP's mean charges of an element differed by 0.01 e in the median, and by about 0.3 e at most, in perchlorates, where our DFT code's match a calculation with all the electrons."}, "notes": ["A Bader charge is not an oxidation state: in a salt it's usually smaller, and in an alloy it also counts how the atoms share the space.", "Our own script averages the atoms' charges, and gives any maximum of the density on a bond between two like atoms of a non-metal or metalloid to those atoms.", "The remaining notes are on the crystal's structure and ground state.", "The gap in r²SCAN is typically 20 to 30% too narrow, by our tests."], "values": {"mean_charges_e": {"Al": 2.58, "O": -1.72}, "mean_basin_volumes_Å3": {"Al": 3.3, "O": 12.8}}, "structure": {"cell": {"a": 3.003, "c": 17.34}, "sites": [["Al", "3a", 0, 0, 0], ["Al", "3a", 0, 0, 0.5003], ["O", "3a", 0, 0, 0.1112], ["O", "3a", 0, 0, 0.6653], ["O", "3a", 0, 0, 0.8869]], "relaxed_in": "r²SCAN", "starting_structure": "a calculated one from the Alexandria database"}, "ground_state": {"method": "r²SCAN", "program": "our DFT code", "energy_above_hull_meV_per_atom": 107, "magnetic_order": "none"}, "notes_on_the_results": {"notes": ["The remaining notes are on the crystal's structure and ground state.", "The crystal lies 107 meV per atom above another structure of this formula, a measured one (COD 2300448) in space group R-3c."]}, "run_times": {"this_property": ["Our DFT code, r²SCAN single point with Bader charges (5 atoms, 864 k-points): 9 s on 4 vCPUs (Intel Xeon)."]}}